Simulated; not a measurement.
{"material": "amorphous Sn₃₅Zn₃₅In₃₀ oxide", "family": "amorphous oxide semiconductors", "design": {"base": "Zn", "second": "Sn", "second_percent": 35, "third": "In", "third_percent": 30, "fourth": null, "fourth_percent": 0}, "nominal_atomic_percent": {"In": 12.0, "O": 60.0, "Sn": 14.0, "Zn": 14.0}, "method": "The learned potential PET-MAD-S 1.6 cooled 6 melts of about 100 atoms (starting temperature 3500 to 4300 K) at 77 to 94 K/ps, with its pressure corrected to DFT's, to 45% of their starting temperature, and then to 300 K in a few ps. r²SCAN+rVV10 then relaxed each glass's atoms and volume at 0 K. Springs kept the hot anions from pairing. So fast a quench leaves more disorder than a real glass has, and the composition may really crystallise or unmix. VASP then calculated the cells in r²SCAN+rVV10 at one k-point, without spin. A cell counts as relaxed if no force is over 0.15 eV/Å. A learned potential proposes how the ions follow a strain or a field, and directions in which it slides are pinned. That can leave one cell's modulus a fifth too high. The moduli are Voigt's averages, an upper bound. Neighbours are counted within 1.32 times the cation's usual distance to its three nearest anions, and their means are over the cations. The mean bond length averages each kind of bond's median. The formation energy is from the elements' crystals and molecules, whose runs had their own cutoff and k-meshes, with no correction. The electrons' responses are plain r²SCAN's. ε∞ is from our DFT code, by perturbation theory on a 3×3×3 mesh, with the cells as VASP had relaxed them. The ions' part of κ is VASP's, with Born charges from a finite field at one k-point. The spectrum is VASP's, of independent electrons on a 3×3×3 mesh, with the empty bands raised by HSE06's shift. Tauc's line is fitted where α is 30,000 to 200,000 per cm, and no gap is given where it ends well below the cells' lowest transitions. The index is at 633 nm, from our DFT code's ε∞, with that spectrum's dispersion.", "check_against_measurements": {"summary": "Against measurements on dense films and bulk glasses of oxides and oxynitrides, this method's mean error, and its root-mean-square error in a change, were: density 1% low and 5% (45 cases); Young's modulus 18% low and 21% (29 cases); index 1% high and 3% (34 cases); dielectric constant κ 3% low and 37% (76 cases); Tauc gap 13% low and 23% (31 cases, and 1 with no value). Over amorphous materials of all sorts, they were 1% high and 2% for 50 bond lengths, and 1% high and 13% for 53 coordination numbers. No formation energy or thermal conductivity was compared. Those cases had ε∞ from VASP's finite field at one k-point, so the index and κ with our DFT code's ε∞ haven't been compared with measurements.", "properties": {"density": {"bar": "met", "least_change_taken_as_resolved": "12%"}, "Young's modulus": {"bar": "missed, with an error in a change of 21% (23% among films), against a bar of 11% and 64% for predicting no change", "least_change_taken_as_resolved": "26%"}, "refractive index": {"bar": "missed, with an error in a change of 4.1% among films, against a bar of 3.5% and 19% for predicting no change", "least_change_taken_as_resolved": "7%"}, "dielectric constant κ": {"bar": "missed, with an error in a change of 37% (45% among films), against a bar of 15% and 90% for predicting no change", "least_change_taken_as_resolved": "57%"}, "mean bond length": {"bar": "missed, with an error in a change of 2.7% among films, against a bar of 2% and 22% for predicting no change", "least_change_taken_as_resolved": "4%"}, "mean coordination number": {"bar": "missed, with an error in a change of 13% (15% among films), against a bar of 10% and 69% for predicting no change", "least_change_taken_as_resolved": "17%"}}}, "density_g_per_cm3": {"mean": 6.395, "standard_error": 0.045, "cells": 6}, "youngs_modulus_gpa": {"mean": 110.38, "standard_error": 6.338, "cells": 6}, "refractive_index": {"mean": 2.146, "standard_error": 0.009, "cells": 4}, "static_dielectric_constant": {"mean": 14.967, "standard_error": 0.492, "cells": 4}, "mean_coordination": {"mean": 5.2, "standard_error": 0.038, "cells": 6}, "mean_bond_length_angstrom": {"mean": 2.069, "standard_error": 0.003, "cells": 6}, "formation_energy_ev_per_atom": {"mean": -1.713, "standard_error": 0.008, "cells": 6}, "reuss_lower_bound_on_youngs_modulus_gpa": 98.325, "neighbours": {"In": {"O": {"number": 5.514, "median_distance_angstrom": 2.147}}, "O": {"In": {"number": 1.103, "median_distance_angstrom": 2.147}, "Sn": {"number": 1.339, "median_distance_angstrom": 2.059}, "Zn": {"number": 1.025, "median_distance_angstrom": 1.998}}, "Sn": {"O": {"number": 5.738, "median_distance_angstrom": 2.059}}, "Zn": {"O": {"number": 4.393, "median_distance_angstrom": 1.998}}}, "notes_on_the_results": {"remarks": ["HSE06's highest filled and lowest empty levels at Γ, which may be a defect's, lie 2.00, 2.41, 2.02, 2.24 eV apart in the cells. It puts the six levels on each side of the gap 1.17 eV further apart, on average, than r²SCAN does.", "No Tauc gap is given, since the fitted line ends below the cells' lowest transitions.", "The cells' own indices are 2.167, 2.135, 2.129, 2.154, and those cells' mean density is 6.364 g/cm³."]}, "run_times": ["r²SCAN response to a field in our DFT code, 4 runs (100 atoms): 30 to 35 s each on one H100."]}